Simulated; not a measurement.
{"series": "O replaced by 2 X (4.8 per nm², or 3/2 for each (1×1) cell of the unreconstructed face), on bare Cu₂O(111)", "what_changes": "the halogen X", "about": "These values are gathered from the members' own records, and the series may have further members that aren't given here. A pair of members is compared in the methods that have both. The methods disagree on it if two put it in opposite orders, each by more than any stated margin, and it's otherwise too close to tell if one is within that margin. Signs are counted likewise. A percentage is null where the mean size is within the margin. Agreement between methods doesn't show that they're right.", "quantities": [{"quantity": "the mean energy of O(surface) + 2 HX(g) → 2 X(surface) + H₂O(g), in eV", "methods_and_checks": ["r²SCAN+rVV10, on the lowest structures that a search on learned potentials and DFT's relaxations found. A mean or a change counts from the starting surface. RPBE, rev-vdW-DF2 and HSE06 are single points on the r²SCAN+rVV10 structures and lattice, and of those only rev-vdW-DF2 has dispersion. The cell keeps the untreated lattice, so a modified layer can be strained. Energies have no zero-point, thermal or spin–orbit terms, and none is a barrier. These values haven't been checked against measurements."], "members": [{"member": "F", "note": "Back bonds broken in the cell, besides those of the atoms that were exchanged: 8. Added atoms that lie beneath a neighbour: 0. Atoms other than H, N, O, S and halogens that lie over 1.2 Å from the starting places that they best match: 10 Cu (up to 1.7 Å). With so many moved, another matching of the atoms could give far fewer broken and new bonds. New bonds among the surface's own atoms: 18 Cu–Cu.", "r²SCAN+rVV10": -0.86, "RPBE": -0.29, "rev-vdW-DF2": -0.47, "HSE06": -0.51}, {"member": "Cl", "note": "Back bonds broken in the cell, besides those of the atoms that were exchanged: 13. Added atoms that lie beneath a neighbour: 0. Atoms other than H, N, O, S and halogens that lie over 1.2 Å from the starting places that they best match: 8 Cu (up to 4.2 Å; 4 lifted by over 1.5 Å, and at most 2.3). With so many moved, another matching of the atoms could give far fewer broken and new bonds. New bonds among the surface's own atoms: 9 Cu–Cu.", "r²SCAN+rVV10": -2.33, "RPBE": -1.74, "rev-vdW-DF2": -2.15, "HSE06": -2.33}], "agreement": {"margin": 0.03, "all methods": {"on_each_member's_sign": {"agree": 2, "disagree": 0}, "on_each_pair's_order": {"agree": 1, "disagree": 0}}, "RPBE against r²SCAN+rVV10": {"on_each_member's_sign": {"agree": 2, "disagree": 0}, "on_each_pair's_order": {"agree": 1, "disagree": 0}, "mean_difference": 0.58, "mean_absolute_difference_as_percent_of_the_mean_size": 36.4, "mean_absolute_difference_in_changes_between_members_as_percent_of_their_mean_size": 1.4}, "rev-vdW-DF2 against r²SCAN+rVV10": {"on_each_member's_sign": {"agree": 2, "disagree": 0}, "on_each_pair's_order": {"agree": 1, "disagree": 0}, "mean_difference": 0.285, "mean_absolute_difference_as_percent_of_the_mean_size": 17.9, "mean_absolute_difference_in_changes_between_members_as_percent_of_their_mean_size": 14.3}, "HSE06 against r²SCAN+rVV10": {"on_each_member's_sign": {"agree": 2, "disagree": 0}, "on_each_pair's_order": {"agree": 1, "disagree": 0}, "mean_difference": 0.175, "mean_absolute_difference_as_percent_of_the_mean_size": 11.0, "mean_absolute_difference_in_changes_between_members_as_percent_of_their_mean_size": 23.8}}}, {"quantity": "the rise of the vacuum level over the slab's inside, in eV", "methods_and_checks": ["r²SCAN+rVV10, on the lowest structures that a search on learned potentials and DFT's relaxations found. A mean or a change counts from the starting surface. RPBE, rev-vdW-DF2 and HSE06 are single points on the r²SCAN+rVV10 structures and lattice, and of those only rev-vdW-DF2 has dispersion. The cell keeps the untreated lattice, so a modified layer can be strained. Energies have no zero-point, thermal or spin–orbit terms, and none is a barrier. These values haven't been checked against measurements. A rebuilt layer's shift of levels depends on the structure that its search ended in, which all the methods share. In 76 such layers a second search moved it by a mean 22% (0.24 eV) in r²SCAN+rVV10, and by up to 2 eV, with a change of sign. It moved 78 plain overlayers' shifts by a mean 4%, and seven of those by 0.05 to 0.5 eV."], "members": [{"member": "F", "r²SCAN+rVV10": 1.14, "RPBE": 1.25, "rev-vdW-DF2": 1.25, "HSE06": 0.96}, {"member": "Cl", "r²SCAN+rVV10": 0.69, "RPBE": 0.72, "rev-vdW-DF2": 0.61, "HSE06": 0.89}], "agreement": {"margin": 0.03, "all methods": {"on_each_member's_sign": {"agree": 2, "disagree": 0}, "on_each_pair's_order": {"agree": 1, "disagree": 0}}, "RPBE against r²SCAN+rVV10": {"on_each_member's_sign": {"agree": 2, "disagree": 0}, "on_each_pair's_order": {"agree": 1, "disagree": 0}, "mean_difference": 0.07, "mean_absolute_difference_as_percent_of_the_mean_size": 7.7, "mean_absolute_difference_in_changes_between_members_as_percent_of_their_mean_size": 17.8}, "rev-vdW-DF2 against r²SCAN+rVV10": {"on_each_member's_sign": {"agree": 2, "disagree": 0}, "on_each_pair's_order": {"agree": 1, "disagree": 0}, "mean_difference": 0.015, "mean_absolute_difference_as_percent_of_the_mean_size": 10.4, "mean_absolute_difference_in_changes_between_members_as_percent_of_their_mean_size": 42.2}, "HSE06 against r²SCAN+rVV10": {"on_each_member's_sign": {"agree": 2, "disagree": 0}, "on_each_pair's_order": {"agree": 1, "disagree": 0}, "mean_difference": 0.01, "mean_absolute_difference_as_percent_of_the_mean_size": 20.8, "mean_absolute_difference_in_changes_between_members_as_percent_of_their_mean_size": 84.4}}}, {"quantity": "the energy to take off CuX(g), in eV", "methods_and_checks": ["r²SCAN+rVV10. Each value is one local removal from the lowest structure that a search found, with ligands from within 5 Å. What stays behind was only relaxed, so a value is an upper bound, and can jump by several eV between members with the atom that was within reach and how well its hole heals. All the methods share those structures, so their agreement doesn't make such a jump a trend in etching. None has been checked against a measurement. RPBE, rev-vdW-DF2 and HSE06 are single points on the r²SCAN+rVV10 structures and lattice, and of those only rev-vdW-DF2 has dispersion. The cell keeps the untreated lattice, so a modified layer can be strained. Energies have no zero-point, thermal or spin–orbit terms, and none is a barrier."], "members": [{"member": "F", "note": "Bonds cut: 1 Cu–Cu, 1 Cu–O and 2 Cu–F. It had 1 of its 1 ligand already. Its own record lists a doubt.", "r²SCAN+rVV10": 4.05, "RPBE": 2.3, "rev-vdW-DF2": 3.27, "HSE06": 3.05}, {"member": "Cl", "note": "Bonds cut: 2 Cu–Cu and 2 Cu–Cl. It had 1 of its 1 ligand already.", "r²SCAN+rVV10": 3.16, "RPBE": 2.1, "rev-vdW-DF2": 2.79, "HSE06": 2.42}], "agreement": {"margin": 0.03, "all methods": {"on_each_member's_sign": {"agree": 2, "disagree": 0}, "on_each_pair's_order": {"agree": 1, "disagree": 0}}, "RPBE against r²SCAN+rVV10": {"on_each_member's_sign": {"agree": 2, "disagree": 0}, "on_each_pair's_order": {"agree": 1, "disagree": 0}, "mean_difference": -1.41, "mean_absolute_difference_as_percent_of_the_mean_size": 39.0, "mean_absolute_difference_in_changes_between_members_as_percent_of_their_mean_size": 77.5}, "rev-vdW-DF2 against r²SCAN+rVV10": {"on_each_member's_sign": {"agree": 2, "disagree": 0}, "on_each_pair's_order": {"agree": 1, "disagree": 0}, "mean_difference": -0.575, "mean_absolute_difference_as_percent_of_the_mean_size": 16.0, "mean_absolute_difference_in_changes_between_members_as_percent_of_their_mean_size": 46.1}, "HSE06 against r²SCAN+rVV10": {"on_each_member's_sign": {"agree": 2, "disagree": 0}, "on_each_pair's_order": {"agree": 1, "disagree": 0}, "mean_difference": -0.87, "mean_absolute_difference_as_percent_of_the_mean_size": 24.1, "mean_absolute_difference_in_changes_between_members_as_percent_of_their_mean_size": 29.2}}}]}